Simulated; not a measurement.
{"formula": "Ag2SnSe2S", "space_group": "Cmc2_1", "property": "point defect", "of": {"defect": "Ag on Sn's site"}, "method": {"name": "HSE06 supercell at one k-point, with the atoms held where r²SCAN+rVV10 left them after a search in PBEsol, and corrected for its size", "program": "VASP 6.6.1, with our DFT code for the band gap and the permittivities, and pydefect 0.10.1 for the correction", "known_error": "This sort of defect wasn't checked systematically, but donors' levels deeper than 0.1 eV were 0.3 eV from measured ones on average, and anion vacancies' 0.5 eV."}, "notes": ["Each charge's spin was chosen at a k-point that splits degenerate levels, and in PBEsol unless another came close there, so a higher one may be the true one. Only the nearest neighbours are listed, so longer bonds may be left out.", "The remaining notes are on the crystal's structure and ground state.", "r²SCAN+rVV10 puts Cu's and Ag's filled d levels too high, so such a compound's gap is typically 0.6 to 1.1 eV too narrow, and can close."], "caution": "Some of these results are doubtful; see the notes after them.", "values": {"host_band_gap_eV": 0.81, "stable_charges": [0, -1, -2], "transition_levels": [{"charges": "0/-1", "above_valence_band_eV": null, "below_conduction_band_eV": null}, {"charges": "-1/-2", "above_valence_band_eV": 0.79, "below_conduction_band_eV": 0.03}]}, "structure": {"cell": {"a": 12.493, "b": 7.324, "c": 6.826}, "sites": [["Ag", "8b", 0.1465, 0.1598, 0], ["Sn", "4a", 0, 0.3315, 0.4779], ["Se", "8b", 0.1699, 0.178, 0.3801], ["S", "4a", 0, 0.3517, 0.8466]], "relaxed_in": "r²SCAN+rVV10", "starting_structure": "a calculated one from the Alexandria database"}, "ground_state": {"method": "r²SCAN+rVV10", "program": "our DFT code", "energy_above_hull_meV_per_atom": 39, "magnetic_order": "none"}, "notes_on_the_results": {"notes": ["Charges from +1 to −3 were calculated, in a supercell of 48 atoms whose images lie 10.0 Å apart. There, at one mean-value k-point, away from Γ, VASP relaxed 17 defect structures with PBEsol, and then, with r²SCAN+rVV10, the best at each charge that the defect held. A relaxation stops, often at its first step in the second functional, once it is predicted to gain under 4 meV more in the first or 8 meV in the second, and that gain is counted. One that runs out of steps may have up to 50 meV left. The size correction (after Kumagai and Oba) uses a static permittivity of 10.4 to 13.2 by axis, from our DFT code's perturbation theory with r²SCAN. That functional gives this crystal a direct gap of only 0.35 eV, so the permittivity is a rough one, from a coarse k-mesh that avoids the points of high symmetry.", "VASP then ran HSE06 on four of the defect's structures and on the perfect cell, with the atoms held. Those are the states that were stable in r²SCAN or might become so, with any other spin that lay lowest in PBEsol but that neither of the two could hold, and the hybrid hasn't tested any other charge. The valence-band top is the perfect cell's highest level, moved by r²SCAN's step from its k-point to the true top, and the gap of 0.8 eV is HSE06's by our DFT code. These values leave out spin–orbit coupling, which hardly changes the ground state's gap.", "A carrier is widely spread in the hybrid. In so small a cell its exchange with itself and the size correction then make its level too deep, so that isn't settled. In our tests such acceptors came out 0.15 to 0.35 eV deeper than measured.", "A charge of +1 isn't counted, since its last carriers are probably the band's own, which only so small a cell holds near the defect.", "As the Fermi level rises through the gap, the defect's charge seems to go from +1 to 0, then −1, then −2. (+1/0) isn't settled, and came out 0.00 eV above the valence-band top and 0.81 eV below the conduction-band bottom. (0/−1) isn't settled, and came out 0.28 eV above the valence-band top and 0.53 eV below the conduction-band bottom. (−1/−2) lies 0.79 eV above the valence-band top and 0.03 eV below the conduction-band bottom.", "Counting from the valence-band top, the study from r²SCAN+rVV10's energies, in the same gap, has (0/−1) not settled.", "At a charge of −2, with one unpaired electron and 72% of the atoms' spin on two Se and one Ag, it has 2 S at 2.47 to 2.52 Å and 2 Se at 2.55 Å, where Sn had 2 Se at 2.49 Å and 2 S at 2.49 to 2.52 Å, and lies 0.3 Å off the site. At a charge of −1, with two unpaired electrons and 53% of the atoms' spin on two Se and one Ag, it has 2 S at 2.49 Å and 2 Se at 2.54 Å, where Sn had 2 Se at 2.49 Å and 2 S at 2.49 to 2.52 Å. At a charge of 0, with one unpaired electron, it has 2 S at 2.46 to 2.50 Å and 2 Se at 2.53 Å, where Sn had 2 Se at 2.49 Å and 2 S at 2.49 to 2.52 Å. At a charge of +1, it has 2 S at 2.45 to 2.50 Å and 2 Se at 2.51 Å, where Sn had 2 Se at 2.49 Å and 2 S at 2.49 to 2.52 Å.", "At a charge of +1 and 0 a carrier has a wide orbital, which in so small a cell gains up to 0.10 eV too much by exchange with itself, so it may be bound that much less.", "Where Ag has a partly filled d or f shell, its levels are less sure, since its structures and spins come from semilocal functionals, and a hybrid too can misplace such a shell. That near the conduction-band bottom, and at so high a charge, (−1/−2) may not lie in the gap at all, given the error of the correction for the cell's size.", "In r²SCAN another spin lay about as low at a charge of −1. The hybrid may not have been run with that spin, so such a charge may be more stable than it seems here."]}, "run_times": {"this_property": ["Our DFT code, r²SCAN single point, 2 runs (12 atoms): 26 s (36 k-points) and 39 s (120 k-points) on 4 vCPUs (Intel Xeon).", "Our DFT code, r²SCAN single point with band energies (12 atoms, 72 k-points, bands at 84 k-points): 13 s on 16 vCPUs (AMD EPYC).", "Our DFT code, r²SCAN single point with band energies, 2 runs (12 atoms): 22 s (64 k-points, bands at 4 k-points) and 36 s (72 k-points, bands at 8 k-points) on 4 vCPUs.", "Our DFT code, HSE06 single point with band energies, 2 runs (12 atoms, 60 k-points): 3.0 min (bands at 1 k-point) and 5.2 min (bands at 5 k-points) on 16 vCPUs (AMD EPYC).", "Our DFT code, HSE06 single point (12 atoms, 60 k-points): 1.9 min on 16 vCPUs (AMD EPYC).", "Our DFT code, r²SCAN DFPT permittivity and Born charges with their ground state (12 atoms, 36 k-points): 4.1 min on 16 vCPUs (AMD EPYC).", "Our DFT code, r²SCAN DFPT Γ-point phonons with their ground state (12 atoms, 36 k-points): 16 min on 16 vCPUs (AMD EPYC).", "pydefect, finite-size charge corrections, 22 runs: 2 to 4 s each on 4 vCPUs (Intel Xeon), summing to 49 s.", "Its runs, timed or not, include those on the perfect crystal, and the semilocal search for the defect's structures."]}}